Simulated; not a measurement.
{"formula": "Ba2LaNb0.5Bi0.5O6", "space_group": "C2/m", "property": "random alloy", "of": {"alloy": "Ba2LaNb1-xBixO6", "x": 0.5}, "method": {"name": "r²SCAN on a special quasirandom cell of 120 atoms, at 0 K and without the entropy of mixing; the gap is HSE06's without spin–orbit coupling, self-consistent on one k-point, plus what a dense mesh adds in the end members, and with degenerate band edges averaged", "program": "The DFT code, and icet 4.0 for the arrangement", "known_error": "In our tests on 25 oxides of early transition metals to which it gave 2 to 4 eV, HSE06 missed the measured gap, mostly an edge of absorption, by 0.4 eV on average, and was usually too wide."}, "notes": ["The gap with spin–orbit coupling is HSE06's, less the 0.02 eV that the coupling takes from the end members' gaps in r²SCAN, in proportion.", "In our tests two codes' mixing energies differed by up to 1.3 meV per atom, which here would be 0.05 eV in the interaction parameter.", "The cell has only 12 shared sites, so it is a rough stand-in for a random alloy.", "The distances are means over each shared site's 6 nearest atoms.", "Coordinates of k are in the reciprocal axes of the conventional cell."], "structure": {"cell": {"a": 10.637, "b": 6.156, "c": 6.207, "beta": 125.16}, "sites": [["Ba", "4i", 0.2481, 0, 0.7417], ["La", "2a", 0, 0, 0], [{"Nb": 0.5, "Bi": 0.5}, "2d", 0, 0.5, 0.5], ["O", "4i", 0.2696, 0, 0.1975], ["O", "8j", 0.0393, 0.2656, 0.3102]], "relaxed_in": "r²SCAN", "starting_structure": "one between the relaxed Ba2LaNbO6 and Ba2LaBiO6, both begun in the structure of Ba2LaNbO6, which is a measured one from the Crystallography Open Database"}, "values": {"band_gap_eV": 3.88, "band_gap_with_spin_orbit_eV": 3.86, "gap_type": null, "bowing_at_this_x_eV": null, "end_members_gaps_in_this_structure_eV": {"Ba2LaNbO6": 4.58, "Ba2LaBiO6": 3.5}, "mixing_energy_meV_per_atom": 1.3, "interaction_parameter_eV_per_shared_site": 0.052, "formation_energy_eV_per_atom": -2.946, "density_g_per_cm3": 6.6, "volume_Å3_per_atom": 16.61, "volume_above_vegards_law_percent": 0.0, "mean_nearest_neighbour_distances_Å": {"Nb–O": 2.01, "Bi–O": 2.1}}, "ground_state": {"method": "r²SCAN", "program": "dft", "energy_above_hull_meV_per_atom": 1}, "notes_on_the_results": {"notes": ["The valence top has only 37% of its weight at zone-boundary point k = (0, 0, 0.5) and the conduction bottom has only 48% of its weight at zone-boundary point k = (1, 0, 0), unlike an end member's, so the gap counts as neither direct nor indirect. It may be narrower in a larger cell.", "The bowing has no value, since a band edge is unlike the end members'. Taken as they stand, the gaps would give 0.76 eV.", "The structure is the supercell's average, in Ba2LaNbO6's symmetry, and the atoms lie up to 0.21 Å from its sites. A learned potential took the relaxation's first steps, and DFT finished it.", "The formation energy is relative to bcc Ba, double hcp La, rhombohedral Bi, bcc Nb and O₂ molecules."]}, "run_times": {"this_property": ["r²SCAN single point, 3 runs (10 atoms): from 14 s (60 k-points, spin-polarised) to 17 s (6×6×6 k-mesh) on 4 vCPUs (AMD EPYC), summing to 46 s.", "r²SCAN relaxation, 2 runs (10 atoms): 10 s (48 k-points, 5 steps) and 14 s (60 k-points, 4 steps) on 4 vCPUs (AMD EPYC).", "r²SCAN single point with band energies (10 atoms, 60 k-points, bands at 135 k-points): 6 s on 16 vCPUs (AMD EPYC).", "r²SCAN single point with band energies, 2 runs (10 atoms, 60 k-points): 10 s (bands at 49 k-points) and 10 s (bands at 45 k-points) on 4 vCPUs (AMD EPYC).", "The learned potential PET-MAD, first guess at the structure, which DFT may not use (10 atoms): 12 s on 4 vCPUs (AMD EPYC).", "r²SCAN single point, 4 runs (10 atoms): from 13 s (60 k-points, spin-polarised) to 36 s (6×6×6 k-mesh) on 4 vCPUs (Intel Xeon), summing to 76 s.", "r²SCAN relaxation (10 atoms, 60 k-points, 5 steps): 15 s on 4 vCPUs (Intel Xeon).", "r²SCAN relaxation (120 atoms, 2×2×2 k-mesh, 7 steps): 4.5 min on 16 vCPUs (Intel Xeon).", "r²SCAN single point with band energies, 5 runs (10 atoms): from 7 s (12 k-points, bands at 8 k-points) to 42 s (60 k-points, bands at 116 k-points) on 4 vCPUs (Intel Xeon), summing to 80 s.", "r²SCAN single point with band energies (120 atoms, 1 k-point, bands at 13 k-points): 2.2 min on 16 vCPUs (Intel Xeon).", "The learned potential PET-MAD, relaxations of the shaken end members, with the choice of their supercell (120 atoms): 65 s on 4 vCPUs (Intel Xeon).", "HSE06 single point with band energies, 4 runs (10 atoms, bands at 8 k-points): from 13 s (60 k-points) to 50 s (12 k-points) on 16 vCPUs (Intel Xeon), summing to 1.7 min.", "icet and the learned potential PET-MAD, search for a special quasirandom structure, and its relaxation to start DFT from (120 atoms): 44 s on 4 vCPUs (Intel Xeon).", "r²SCAN+SOC single point with band energies, 2 runs (10 atoms, 12 k-points, bands at 8 k-points): 18 s each on 4 vCPUs (Intel Xeon).", "HSE06 single point with unfolded bands (120 atoms, 1 k-point, bands at 8 k-points): 2.6 h on 16 vCPUs (Intel Xeon).", "Together these used 44 vCPU-hours.", "Its runs, timed or not, include those on its pure end members."]}}